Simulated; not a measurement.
{"formula": "Cd3SeS2", "space_group": "Fdd2", "property": "point defect", "of": {"defect": "F on Se's site"}, "method": {"name": "DD-RSH-CAM supercell at one k-point, with the atoms held where r²SCAN+rVV10 left them after a search in PBEsol, and corrected for its size", "program": "VASP 6.6.1, with our DFT code for the band gap and the permittivities, and pydefect 0.10.1 for the correction", "known_error": "Seventeen donors' levels were 0.19 eV from measured ones on average, but the six deeper than 0.1 eV were 0.4 off and the worst 1.7."}, "notes": ["Charges from +1 to −1 were calculated, in a supercell of 72 atoms whose images lie 11.9 Å apart. There, at one mean-value k-point, away from Γ, VASP relaxed 13 defect structures with PBEsol, and then, with r²SCAN+rVV10, the best at each charge that the defect held. A relaxation stops, often at its first step in the second functional, once it is predicted to gain under 4 meV more in the first or 8 meV in the second, and that gain is counted. One that runs out of steps may have up to 50 meV left. The size correction (after Kumagai and Oba) uses a static permittivity of 9.3.", "Only the nearest neighbours are listed, so longer bonds may be left out.", "A shallow level's depth isn't the hybrid's own, since the model takes its mass and permittivity from the study in r²SCAN.", "The remaining notes are on the crystal's structure and ground state.", "The gap in r²SCAN+rVV10 is typically 20 to 30% too narrow, by our tests."], "structure": {"cell": {"a": 8.391, "b": 25.18, "c": 11.857}, "sites": [["Cd", "16b", 0.0003, 0.2462, 0], ["Cd", "16b", 0.007, 0.0815, 0.5045], ["Cd", "16b", 0.0073, 0.4174, 0.5066], ["Se", "16b", 0.0007, 0.3317, 0.1283], ["S", "8a", 0, 0, 0.1292], ["S", "8a", 0, 0, 0.6293], ["S", "16b", 0.0004, 0.1656, 0.1284]], "relaxed_in": "r²SCAN+rVV10", "starting_structure": "a calculated one from the Alexandria database"}, "values": {"host_band_gap_eV": 2.43, "stable_charges": [1, 0], "transition_levels": [{"charges": "+1/0", "above_valence_band_eV": 2.41, "below_conduction_band_eV": 0.02, "kind": "shallow donor"}]}, "ground_state": {"method": "r²SCAN+rVV10", "program": "our DFT code", "energy_above_hull_meV_per_atom": 5, "magnetic_order": "none"}, "notes_on_the_results": {"notes": ["VASP then ran DD-RSH-CAM on three of the defect's structures and on the perfect cell, with the atoms held. Those are the states that were stable in r²SCAN or might become so, and the hybrid hasn't tested any other charge. The valence-band top is the perfect cell's highest level, moved by r²SCAN's step from its k-point to the true top, and the gap of 2.4 eV is DD-RSH-CAM's by our DFT code. DD-RSH-CAM's share of exact exchange falls from 100% at short range to 17% at long range, which is the inverse of the crystal's electronic permittivity, and is half way between at 0.4 Å.", "As the Fermi level rises through the gap, the defect's charge goes from +1 to 0. (+1/0) is shallow: no deeper state of its electron was found, and a hydrogen-like model with a calculated band mass of 0.14 free-electron masses binds it by roughly 0.023 eV. No negative state was found to be stable in the gap (though the crossing (+1/−1) lies only 0.03 eV inside the conduction band).", "Counting from the valence-band top, the study from r²SCAN+rVV10's energies, in HSE06's gap of 1.9 eV, has (+1/−1) at 1.85 eV. That puts (+1/−1) 0.04 eV below HSE06's conduction-band bottom.", "At a charge of +1, it has 3 Cd at 2.34 to 2.37 Å, where Se had 4 Cd at 2.63 Å (of which 1 Cd is now 3.50 Å away), and lies 0.4 Å off the site."]}, "run_times": {"this_property": ["Our DFT code, r²SCAN DFPT permittivity and Born charges with their ground state (24 atoms, 48 k-points, 160-point k-mesh for the density and further k-points of its own for the field's response): 4.7 min on 16 vCPUs (AMD EPYC).", "Our DFT code, RPA@r²SCAN dielectric matrix at one q-point with its ground state (24 atoms, 2 k-points, 2,613 empty bands, 100 eV screening cutoff): 3.7 min on 16 vCPUs (AMD EPYC).", "Our DFT code, DD-RSH-CAM single point (24 atoms, 32 k-points): 7.3 min on 32 vCPUs (AMD EPYC).", "Our DFT code, r²SCAN single point (24 atoms, 25 k-points): 76 s on 4 vCPUs (AMD EPYC).", "Our DFT code, r²SCAN single point (24 atoms, 75 k-points): 25 s on 16 vCPUs (AMD EPYC).", "Our DFT code, r²SCAN single point with band energies (24 atoms, 25 k-points, bands at 33 k-points): 31 s on 16 vCPUs (AMD EPYC).", "Our DFT code, r²SCAN single point with band energies (24 atoms, 25 k-points, bands at 4 k-points): 43 s on 4 vCPUs (AMD EPYC).", "Our DFT code, HSE06 single point (24 atoms, 32 k-points): 5.1 min on 32 vCPUs (AMD EPYC).", "Our DFT code, r²SCAN single point with band energies (24 atoms, 32 k-points, bands at 4 k-points): 32 s on 4 vCPUs (AMD EPYC).", "Our DFT code, r²SCAN DFPT Γ-point phonons, permittivity and Born charges with their ground state (24 atoms, 48 k-points, 160-point k-mesh for the density and further k-points of its own for the field's response): 8.0 min on 16 vCPUs (AMD EPYC).", "pydefect, finite-size charge corrections, 13 runs: 2 s each on 4 vCPUs, summing to 26 s.", "Its runs, timed or not, include those on the perfect crystal, and the semilocal search for the defect's structures."]}}